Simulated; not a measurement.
{"formula": "BiAlF6", "space_group": "R-3", "property": "lattice thermal conductivity", "of": {"temperature_K": 300}, "method": {"name": "harmonic phonons by finite displacements in r²SCAN", "program": "Our DFT code for the forces and phonopy 4.13 for the interpolation, with our own scripts for the force constants and sums", "known_error": "In our tests of r²SCAN, 11 of 136 crystals with a measured structure had an imaginary mode, and in 7 crystals whose lowest mode was at 20i to 73i cm⁻¹, VASP's lay within 9 cm⁻¹ of it."}, "notes": ["Wavevectors q are in the reciprocal axes of the conventional cell.", "The vibrations are calculated without spin–orbit coupling, which can shift them with such heavy atoms.", "The remaining notes are on the crystal's structure and ground state.", "Without spin–orbit coupling, the gap in r²SCAN of a compound of Pb, Bi or Po can be far wider than the real one, as it is in PbTe and Bi₂Te₃.", "With spin–orbit coupling a gap in r²SCAN is usually too narrow, so it needn't be nearer the real one than the gap without."], "caution": "Some of these results are doubtful; see the notes after them.", "values": {"conductivity_W_per_m_K": null}, "structure": {"cell": {"a": 5.199, "c": 14.19}, "sites": [["Bi", "3a", 0, 0, 0], ["Al", "3b", 0, 0, 0.5], ["F", "18f", 0.0044, 0.2856, 0.5739]], "relaxed_in": "r²SCAN", "starting_structure": "a calculated one from the Alexandria database"}, "ground_state": {"method": "r²SCAN", "program": "our DFT code", "energy_above_hull_meV_per_atom": 52, "magnetic_order": "none"}, "notes_on_the_results": {"notes": ["No conductivity was calculated, since the Boltzmann equation needs every phonon to be real.", "There are imaginary modes at 2 of the 4 wavevectors that were calculated. The lowest calculated mode is 36i cm⁻¹ at q = (1/2, 0, 1/2). It has 68% of its kinetic energy on F and 32% on Bi. F moves furthest. So the crystal would distort at 0 K, unless zero-point motion prevents it. Heat can make such a structure stable, which harmonic phonons can't show."]}, "run_times": {"this_property": ["Our DFT code, r²SCAN single point, 43 runs: from 6 s (8 atoms, 128 k-points) to 18 s (16 atoms, 64 k-points) on 4 vCPUs (AMD EPYC), summing to 11 min.", "Our DFT code, r²SCAN DFPT permittivity and Born charges with their ground state (8 atoms, 98 k-points, further k-points of its own for the field's response): 9 s on 16 vCPUs (AMD EPYC).", "phonopy, phonon spectrum and thermal properties from given force constants (8 atoms): 4 s on 4 vCPUs (AMD EPYC).", "phonopy, phonon density of states from given force constants (8 atoms): 3 s on 4 vCPUs (AMD EPYC).", "Together these used 45 vCPU-minutes."]}}